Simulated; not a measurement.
{"subject": "A step of wet etching: the Si–O bond of SiF₃–OSiH₃, attacked in water by H₃PO₄, with 2 further water molecules", "context": "The cluster is a free molecule that stands for one site of SiO₂, with no lattice to hold it. The etchant is met in hot phosphoric acid. Clusters and etchants are crossed systematically, so this needn't be a workable etch, and one step's rate isn't a film's etch rate.", "cluster_smiles": "F[Si:1](F)(F)[O:2][SiH3]", "etchant_smiles": "[OH:3]P(O)(O)=O", "numbered_atoms": "1 is the centre, 2 leaves it, and 3 or an atom like it attacks. Protons on N, O, S and halogens are free to move, so the names are of the starting forms.", "total_charge": 0, "method": {"search": "A learned potential (OrbMol-v2), with a correction for the solvent that we fitted to DFT, searched at random for the complexes, intermediates and saddles, with protons passing directly or by way of the other molecules. It kept only paths on which the named etchant breaks the named bond, though a water may bind the centre too, and which leave the cluster's other bonds whole. So an attack by another of the molecules, on another bond or on a capping group may be faster. Most of that search ran on a quicker network that we taught to copy the potential, which then refined the lowest. All structures are closed shells, so no path by way of radicals, or of the solid's own electrons and holes, was searched.", "structures_and_vibrations": "B3LYP-D4 in PySCF, in a C-PCM continuum of water with SMD's radii (but at least 2 Å for metals), then converged the lowest candidates, followed each saddle downhill to both its ends by relaxations in short steps, and gave the vibrations, by differences of its forces. Its basis is def2-SVP on H to F, and def2-TZVP on heavier atoms without the main groups' f functions, with diffuse functions on N, chalcogens and halogens. Every structure, vibration and energy here is from DFT or beyond. ", "energies": "Final energies are single points by PySCF, in the def2-TZVPD basis with density fitting, in SMD's continuum of water at 25 °C, with SMD18's radii for Br and I and at least 2 Å for each metal. Elements past Kr have def2's scalar-relativistic core potentials, and there is no other relativity, no spin–orbit coupling and no counterpoise correction. The second continuum is C-PCM, with 1.2 times the van der Waals radii (1.32 Å for H, and at least 2.4 Å for metals) and no surface tensions. The values in a vacuum are on the same structures. There most ions with two or more negative charges don't bind their last electrons, which only the basis holds in. CCSD(T) is a composite estimate of its basis limit in a vacuum, with ωB97M-V's solvation energy added: Hartree–Fock in quadruple zeta, MP2's correlation extrapolated from triple and quadruple zeta (both by PySCF), and Psi4's DLPNO-CCSD(T) less its local MP2 in triple zeta, with its normal cut-offs, but for a tight one on pairs and looser ones on triples. The bases are jun-cc-pV(n+d)Z for H, B to F and Al to Cl, cc-pwCVnZ for the d block, and aug-cc-pwCVnZ less its highest diffuse shell for the heavier p block, with core potentials from Cu on. The d block's outer cores and the heavier p block's d shells are correlated, and other cores are frozen. On 14 small reactions of ours, the local approximation was 0.014 eV (0.6% of their mean size) from canonical CCSD(T) on average, and at most 0.04 eV (3%), and bound every complex a little too weakly.", "charges_and_bond_orders": "Charges, Wiberg's bond orders (both in intrinsic atomic orbitals) and frontier levels are ωB97M-V's in SMD. Atoms are numbered by their lines in that point's own structure, and angles are in degrees.", "free_energies": "A free energy adds to each method's energy the zero-point and thermal terms of a rigid rotor and harmonic oscillator, with Grimme's free-rotor entropy for soft modes, at 1 mol/L. Each state is the lowest arrangement that was found for it, with no symmetry number or entropy of conformers, so values are for one bond. Changes of conformer and of hydrogen bonds, the moves of protons away from an intermediate's centre or within the reactants' and products' complexes, and a metal's uptake of water are all taken to be fast.", "barriers_and_rates": "The barrier is the largest rise in free energy along the path, from the separate reactants, their complex, or any intermediate that is reached before that rise's top. B3LYP-D4, with estimated thermal terms, judges which minima off the path are so reached. But where such a minimum seemed deep enough to raise the barrier, and its way in lay within about 30 kJ/mol of that top, ωB97M-V at 25 °C settles it for all methods. Every method's barrier is along the path that is lowest by ωB97M-V, which needn't be its own lowest. Rates are Eyring's, with no tunnelling or recrossing. The continuum is that of pure water at 25 °C at every temperature, which is a rough stand-in for a hot or concentrated bath, and its own entropy is counted in the energy. Bringing molecules together costs a gas's entropy here, so a barrier from the separate reactants probably grows too fast with temperature, by roughly 15 kJ/mol in 100 K, and these rates give no reliable activation energy."}, "known_errors": "These calculations missed their check against measurements, in every method. On 31 measured rates of molecules in water, ωB97M-V's barriers are 13 kJ/mol (17%) off on average, which is over a hundredfold in rate. It orders 49 of 53 clearly different pairs of molecules' rates rightly, but its differences are about as far off as the measured ones are large. Against 19 etch rates of Si, Ge and their compounds, each taken as one site's barrier, it's 27 kJ/mol (30%) off, and orders only 16 of 21 clear pairs rightly, so it doesn't predict selectivities. Its 22 activation energies are 30 kJ/mol (51%) too low on average. No molecule tested an oxidation, fluoride's attack on Si, or any bond of Si or Ge but Si–O, and nothing tested HfO₂, ZrO₂, a low-k film or any III–V compound but AlN. For Si–O bonds, ωB97M-V's barriers are 13 kJ/mol (19%) too high on average for four methylsiloxanes with H₃O⁺ and OH⁻, but 30 (30%) too low against six etch rates of silica. In our own tests, three new searches in place of the one, with an earlier and less thorough way of following them up, moved 102 barriers by 4 kJ/mol (6%) on average, 13 of them by over 10, and by at most 26. Converging and vibrating the structures again in a triple-zeta basis on every atom moved 21 smaller cases' barriers by 1.2 kJ/mol (1.4%) on average, and by at most 4. The forces leave out the grid's response. Adding it, on a finer grid, moved 34 structures' free energies by 0.3 kJ/mol on average (0.4% of a typical barrier), and by at most 3.", "separate_reactants": {"about": "The zero of every level is the cluster alone at 1 mol/L, and the etchant together with its waters at 1 mol/L, each in the continuum. The etchant's waters are arranged as in a further search, for forms with fewer hydrogen bonds, whose softer vibrations lower the free energy. ", "cluster": {"centre": "Si2", "centre's_charge": 2.16, "centre's_neighbours": [{"atoms": "Si2–O5", "group": "O(Si), which leaves", "length_ang": 1.569, "bond_order": 0.81, "charge": -1.02, "hydrogen_bonds_accepted": 0}, {"atoms": "Si2–F1", "group": "F", "length_ang": 1.585, "bond_order": 0.66, "charge": -0.57, "hydrogen_bonds_accepted": 0, "angle_from_the_leaving_atom": 112}, {"atoms": "Si2–F3", "group": "F", "length_ang": 1.586, "bond_order": 0.66, "charge": -0.57, "hydrogen_bonds_accepted": 0, "angle_from_the_leaving_atom": 112}, {"atoms": "Si2–F4", "group": "F", "length_ang": 1.586, "bond_order": 0.66, "charge": -0.57, "hydrogen_bonds_accepted": 0, "angle_from_the_leaving_atom": 112}], "highest_filled_eV": -11.712, "lowest_empty_eV": 0.612}, "etchant_with_its_waters": {"molecules": "H₃PO₄ + 2 H₂O", "highest_filled_eV": -11.094}}, "mechanism": "associative: the centre takes a new group, and the bond breaks afterwards", "lowest_path_found": [{"point": "the reactants' complex", "molecules": "Si₂H₃OF₃ + H₃PO₄ + 2 H₂O", "free_energy_at_25_C_kJ_per_mol": {"ωB97M-V": 27.9, "PBE0-D3(BJ)": 29.5, "r²SCAN-D4": 25.9, "LC-ωPBE-D3(BJ)": 30.5, "ωB97M-V in C-PCM": 34.8}, "energy_without_thermal_terms_by_ωB97M-V_kJ_per_mol": -36.3, "centre": "Si2", "centre's_charge": 2.13, "centre's_neighbours": [{"atoms": "Si2–O5", "group": "O(Si), which leaves", "length_ang": 1.576, "bond_order": 0.81, "charge": -1.02, "hydrogen_bonds_accepted": 0}, {"atoms": "Si2–F1", "group": "F", "length_ang": 1.585, "bond_order": 0.66, "charge": -0.56, "hydrogen_bonds_accepted": 0, "angle_from_the_leaving_atom": 114}, {"atoms": "Si2–F3", "group": "F", "length_ang": 1.589, "bond_order": 0.66, "charge": -0.57, "hydrogen_bonds_accepted": 0, "angle_from_the_leaving_atom": 109}, {"atoms": "Si2–F4", "group": "F", "length_ang": 1.585, "bond_order": 0.66, "charge": -0.57, "hydrogen_bonds_accepted": 0, "angle_from_the_leaving_atom": 114}]}, {"point": "saddle 1", "what": "Between the two ends of its descents, Si2–O11 forms.", "unstable_mode_per_cm": "117i", "that_mode_mostly_changes": ["Si2–O11"], "free_energy_at_25_C_kJ_per_mol": {"ωB97M-V": 26.9, "PBE0-D3(BJ)": 30.6, "r²SCAN-D4": 26.1, "LC-ωPBE-D3(BJ)": 31.1, "ωB97M-V in C-PCM": 28.6}, "energy_without_thermal_terms_by_ωB97M-V_kJ_per_mol": -41.0, "note": "By ωB97M-V, with the thermal terms, it lies under a neighbouring minimum, and so is no barrier from that side.", "centre": "Si2", "centre's_charge": 2.08, "centre's_neighbours": [{"atoms": "Si2–O5", "group": "O(Si), which leaves", "length_ang": 1.6, "bond_order": 0.77, "charge": -1.02, "hydrogen_bonds_accepted": 0}, {"atoms": "Si2–F1", "group": "F", "length_ang": 1.621, "bond_order": 0.6, "charge": -0.6, "hydrogen_bonds_accepted": 0, "angle_from_the_leaving_atom": 101}, {"atoms": "Si2–F3", "group": "F", "length_ang": 1.595, "bond_order": 0.64, "charge": -0.57, "hydrogen_bonds_accepted": 0, "angle_from_the_leaving_atom": 120}, {"atoms": "Si2–F4", "group": "F", "length_ang": 1.602, "bond_order": 0.63, "charge": -0.57, "hydrogen_bonds_accepted": 0, "angle_from_the_leaving_atom": 119}, {"atoms": "Si2–O11", "group": "O(P)", "length_ang": 2.293, "bond_order": 0.21, "charge": -1.0, "hydrogen_bonds_accepted": 0, "angle_from_the_leaving_atom": 82}]}, {"point": "intermediate 1", "what": "an adduct", "molecules": "Si₂H₆PO₅F₃ + 2 H₂O", "free_energy_at_25_C_kJ_per_mol": {"ωB97M-V": 15.0, "PBE0-D3(BJ)": 16.0, "r²SCAN-D4": 11.0, "LC-ωPBE-D3(BJ)": 14.2, "ωB97M-V in C-PCM": 20.0}, "energy_without_thermal_terms_by_ωB97M-V_kJ_per_mol": -53.8, "centre": "Si2", "centre's_charge": 2.02, "centre's_neighbours": [{"atoms": "Si2–O5", "group": "O(Si), which leaves", "length_ang": 1.643, "bond_order": 0.7, "charge": -1.03, "hydrogen_bonds_accepted": 0}, {"atoms": "Si2–F1", "group": "F", "length_ang": 1.625, "bond_order": 0.6, "charge": -0.6, "hydrogen_bonds_accepted": 0, "angle_from_the_leaving_atom": 122}, {"atoms": "Si2–F3", "group": "F", "length_ang": 1.628, "bond_order": 0.6, "charge": -0.6, "hydrogen_bonds_accepted": 0, "angle_from_the_leaving_atom": 120}, {"atoms": "Si2–F4", "group": "F", "length_ang": 1.686, "bond_order": 0.53, "charge": -0.63, "hydrogen_bonds_accepted": 0, "angle_from_the_leaving_atom": 94}, {"atoms": "Si2–O7", "group": "O(P)", "length_ang": 1.815, "bond_order": 0.47, "charge": -0.96, "hydrogen_bonds_accepted": 0, "angle_from_the_leaving_atom": 90}]}, {"point": "saddle 2", "what": "Between the two ends of its descents, Si2–O12 forms.", "unstable_mode_per_cm": "79i", "that_mode_mostly_changes": ["Si2–O12"], "free_energy_at_25_C_kJ_per_mol": {"ωB97M-V": 45.4, "PBE0-D3(BJ)": 51.2, "r²SCAN-D4": 45.0, "LC-ωPBE-D3(BJ)": 47.1, "ωB97M-V in C-PCM": 47.1}, "energy_without_thermal_terms_by_ωB97M-V_kJ_per_mol": -26.6, "centre": "Si2", "centre's_charge": 2.01, "centre's_neighbours": [{"atoms": "Si2–O5", "group": "O(Si), which leaves", "length_ang": 1.681, "bond_order": 0.64, "charge": -1.0, "hydrogen_bonds_accepted": 1}, {"atoms": "Si2–F1", "group": "F", "length_ang": 1.632, "bond_order": 0.6, "charge": -0.6, "hydrogen_bonds_accepted": 0, "angle_from_the_leaving_atom": 143}, {"atoms": "Si2–F3", "group": "F", "length_ang": 1.623, "bond_order": 0.6, "charge": -0.6, "hydrogen_bonds_accepted": 0, "angle_from_the_leaving_atom": 110}, {"atoms": "Si2–F4", "group": "F", "length_ang": 1.679, "bond_order": 0.54, "charge": -0.61, "hydrogen_bonds_accepted": 0, "angle_from_the_leaving_atom": 90}, {"atoms": "Si2–O11", "group": "O(P)", "length_ang": 1.803, "bond_order": 0.48, "charge": -0.95, "hydrogen_bonds_accepted": 0, "angle_from_the_leaving_atom": 90}, {"atoms": "Si2–O12", "group": "OH₂", "length_ang": 2.963, "bond_order": 0.06, "charge": -0.8, "hydrogen_bonds_accepted": 0, "angle_from_the_leaving_atom": 72}]}, {"point": "intermediate 2", "what": "an adduct", "molecules": "Si₂H₈PO₆F₃ + H₂O", "free_energy_at_25_C_kJ_per_mol": {"ωB97M-V": 24.3, "PBE0-D3(BJ)": 31.4, "r²SCAN-D4": 23.5, "LC-ωPBE-D3(BJ)": 23.8, "ωB97M-V in C-PCM": 28.8}, "energy_without_thermal_terms_by_ωB97M-V_kJ_per_mol": -57.8, "centre": "Si2", "centre's_charge": 1.95, "centre's_neighbours": [{"atoms": "Si2–O5", "group": "O(Si), which leaves", "length_ang": 1.741, "bond_order": 0.55, "charge": -1.0, "hydrogen_bonds_accepted": 1}, {"atoms": "Si2–F1", "group": "F", "length_ang": 1.673, "bond_order": 0.54, "charge": -0.63, "hydrogen_bonds_accepted": 0, "angle_from_the_leaving_atom": 171}, {"atoms": "Si2–F3", "group": "F", "length_ang": 1.667, "bond_order": 0.54, "charge": -0.63, "hydrogen_bonds_accepted": 0, "angle_from_the_leaving_atom": 94}, {"atoms": "Si2–F4", "group": "F", "length_ang": 1.68, "bond_order": 0.52, "charge": -0.62, "hydrogen_bonds_accepted": 0, "angle_from_the_leaving_atom": 92}, {"atoms": "Si2–O11", "group": "O(P)", "length_ang": 1.841, "bond_order": 0.45, "charge": -0.95, "hydrogen_bonds_accepted": 0, "angle_from_the_leaving_atom": 89}, {"atoms": "Si2–O13", "group": "OH₂", "length_ang": 1.923, "bond_order": 0.38, "charge": -0.68, "hydrogen_bonds_accepted": 0, "angle_from_the_leaving_atom": 87}]}, {"point": "saddle 3", "what": "Between the two ends of its descents, H17 moves from O7 to O5.", "unstable_mode_per_cm": "691i", "that_mode_mostly_changes": ["O5–H17", "O7–H17"], "free_energy_at_25_C_kJ_per_mol": {"ωB97M-V": 23.9, "PBE0-D3(BJ)": 27.1, "r²SCAN-D4": 17.8, "LC-ωPBE-D3(BJ)": 20.9, "ωB97M-V in C-PCM": 27.6}, "energy_without_thermal_terms_by_ωB97M-V_kJ_per_mol": -50.0, "note": "By ωB97M-V, with the thermal terms, it lies under a neighbouring minimum, and so is no barrier from that side.", "centre": "Si2", "centre's_charge": 1.96, "centre's_neighbours": [{"atoms": "Si2–O5", "group": "O(Si), which leaves", "length_ang": 1.804, "bond_order": 0.47, "charge": -0.92, "hydrogen_bonds_accepted": 1}, {"atoms": "Si2–F1", "group": "F", "length_ang": 1.668, "bond_order": 0.54, "charge": -0.63, "hydrogen_bonds_accepted": 0, "angle_from_the_leaving_atom": 175}, {"atoms": "Si2–F3", "group": "F", "length_ang": 1.664, "bond_order": 0.55, "charge": -0.63, "hydrogen_bonds_accepted": 0, "angle_from_the_leaving_atom": 92}, {"atoms": "Si2–F4", "group": "F", "length_ang": 1.677, "bond_order": 0.52, "charge": -0.62, "hydrogen_bonds_accepted": 0, "angle_from_the_leaving_atom": 89}, {"atoms": "Si2–O11", "group": "O(P)", "length_ang": 1.784, "bond_order": 0.5, "charge": -0.97, "hydrogen_bonds_accepted": 0, "angle_from_the_leaving_atom": 89}, {"atoms": "Si2–O13", "group": "OH₂", "length_ang": 1.918, "bond_order": 0.38, "charge": -0.68, "hydrogen_bonds_accepted": 0, "angle_from_the_leaving_atom": 87}], "other_changing_bonds": [{"atoms": "O5–H17", "length_ang": 1.219, "bond_order": 0.39}, {"atoms": "O7–H17", "length_ang": 1.195, "bond_order": 0.43}]}, {"point": "intermediate 3", "what": "an adduct", "molecules": "Si₂H₈PO₆F₃ + H₂O", "free_energy_at_25_C_kJ_per_mol": {"ωB97M-V": 26.7, "PBE0-D3(BJ)": 32.8, "r²SCAN-D4": 25.8, "LC-ωPBE-D3(BJ)": 25.3, "ωB97M-V in C-PCM": 31.8}, "energy_without_thermal_terms_by_ωB97M-V_kJ_per_mol": -55.5, "centre": "Si2", "centre's_charge": 1.97, "centre's_neighbours": [{"atoms": "Si2–O5", "group": "OH(Si), which leaves", "length_ang": 1.877, "bond_order": 0.41, "charge": -0.84, "hydrogen_bonds_accepted": 0}, {"atoms": "Si2–F1", "group": "F", "length_ang": 1.659, "bond_order": 0.55, "charge": -0.63, "hydrogen_bonds_accepted": 0, "angle_from_the_leaving_atom": 176}, {"atoms": "Si2–F3", "group": "F", "length_ang": 1.66, "bond_order": 0.55, "charge": -0.62, "hydrogen_bonds_accepted": 0, "angle_from_the_leaving_atom": 90}, {"atoms": "Si2–F4", "group": "F", "length_ang": 1.675, "bond_order": 0.52, "charge": -0.61, "hydrogen_bonds_accepted": 0, "angle_from_the_leaving_atom": 85}, {"atoms": "Si2–O11", "group": "O(P)", "length_ang": 1.75, "bond_order": 0.53, "charge": -0.98, "hydrogen_bonds_accepted": 0, "angle_from_the_leaving_atom": 89}, {"atoms": "Si2–O12", "group": "OH₂", "length_ang": 1.892, "bond_order": 0.4, "charge": -0.69, "hydrogen_bonds_accepted": 0, "angle_from_the_leaving_atom": 86}]}, {"point": "saddle 4", "what": "Between the two ends of its descents, H21 moves from O13 to O12.", "unstable_mode_per_cm": "397i", "that_mode_mostly_changes": ["O13–H21", "O12–H21"], "free_energy_at_25_C_kJ_per_mol": {"ωB97M-V": 44.0, "PBE0-D3(BJ)": 48.7, "r²SCAN-D4": 39.6, "LC-ωPBE-D3(BJ)": 40.9, "ωB97M-V in C-PCM": 49.6}, "energy_without_thermal_terms_by_ωB97M-V_kJ_per_mol": -32.5, "centre": "Si2", "centre's_charge": 1.96, "centre's_neighbours": [{"atoms": "Si2–O5", "group": "OH(Si), which leaves", "length_ang": 1.92, "bond_order": 0.36, "charge": -0.8, "hydrogen_bonds_accepted": 0}, {"atoms": "Si2–F1", "group": "F", "length_ang": 1.668, "bond_order": 0.54, "charge": -0.63, "hydrogen_bonds_accepted": 0, "angle_from_the_leaving_atom": 86}, {"atoms": "Si2–F3", "group": "F", "length_ang": 1.672, "bond_order": 0.54, "charge": -0.63, "hydrogen_bonds_accepted": 0, "angle_from_the_leaving_atom": 89}, {"atoms": "Si2–F4", "group": "F", "length_ang": 1.686, "bond_order": 0.52, "charge": -0.61, "hydrogen_bonds_accepted": 1, "angle_from_the_leaving_atom": 178}, {"atoms": "Si2–O11", "group": "O(P)", "length_ang": 1.77, "bond_order": 0.5, "charge": -0.98, "hydrogen_bonds_accepted": 0, "angle_from_the_leaving_atom": 86}, {"atoms": "Si2–O13", "group": "OH", "length_ang": 1.778, "bond_order": 0.5, "charge": -0.78, "hydrogen_bonds_accepted": 1, "angle_from_the_leaving_atom": 85}], "other_changing_bonds": [{"atoms": "O12–H21", "length_ang": 1.178, "bond_order": 0.45}, {"atoms": "O13–H21", "length_ang": 1.236, "bond_order": 0.39}]}, {"point": "intermediate 4", "what": "an adduct", "molecules": "Si₂H₇PO₆F₃⁻ + H₃O⁺", "free_energy_at_25_C_kJ_per_mol": {"ωB97M-V": 40.2, "PBE0-D3(BJ)": 45.8, "r²SCAN-D4": 36.1, "LC-ωPBE-D3(BJ)": 37.8, "ωB97M-V in C-PCM": 47.5}, "energy_without_thermal_terms_by_ωB97M-V_kJ_per_mol": -34.2, "centre": "Si2", "centre's_charge": 1.95, "centre's_neighbours": [{"atoms": "Si2–O5", "group": "OH(Si), which leaves", "length_ang": 1.944, "bond_order": 0.36, "charge": -0.8, "hydrogen_bonds_accepted": 0}, {"atoms": "Si2–F1", "group": "F", "length_ang": 1.676, "bond_order": 0.51, "charge": -0.62, "hydrogen_bonds_accepted": 0, "angle_from_the_leaving_atom": 84}, {"atoms": "Si2–F3", "group": "F", "length_ang": 1.672, "bond_order": 0.54, "charge": -0.63, "hydrogen_bonds_accepted": 0, "angle_from_the_leaving_atom": 89}, {"atoms": "Si2–F4", "group": "F", "length_ang": 1.701, "bond_order": 0.5, "charge": -0.62, "hydrogen_bonds_accepted": 1, "angle_from_the_leaving_atom": 84}, {"atoms": "Si2–O11", "group": "O(P)", "length_ang": 1.775, "bond_order": 0.5, "charge": -0.97, "hydrogen_bonds_accepted": 0, "angle_from_the_leaving_atom": 88}, {"atoms": "Si2–O13", "group": "OH", "length_ang": 1.742, "bond_order": 0.56, "charge": -0.81, "hydrogen_bonds_accepted": 1, "angle_from_the_leaving_atom": 178}]}, {"point": "saddle 5", "what": "Between the two ends of its descents, Si2–O5 breaks.", "unstable_mode_per_cm": "60i", "that_mode_mostly_changes": ["Si2–O5"], "free_energy_at_25_C_kJ_per_mol": {"ωB97M-V": 53.4, "PBE0-D3(BJ)": 57.2, "r²SCAN-D4": 49.2, "LC-ωPBE-D3(BJ)": 54.1, "ωB97M-V in C-PCM": 66.9}, "energy_without_thermal_terms_by_ωB97M-V_kJ_per_mol": -19.1, "centre": "Si2", "centre's_charge": 2.01, "centre's_neighbours": [{"atoms": "Si2–O5", "group": "OH(Si), which leaves", "length_ang": 2.906, "bond_order": 0.06, "charge": -0.89, "hydrogen_bonds_accepted": 0}, {"atoms": "Si2–F1", "group": "F", "length_ang": 1.637, "bond_order": 0.59, "charge": -0.6, "hydrogen_bonds_accepted": 0, "angle_from_the_leaving_atom": 71}, {"atoms": "Si2–F3", "group": "F", "length_ang": 1.657, "bond_order": 0.56, "charge": -0.6, "hydrogen_bonds_accepted": 1, "angle_from_the_leaving_atom": 69}, {"atoms": "Si2–F4", "group": "F", "length_ang": 1.669, "bond_order": 0.56, "charge": -0.62, "hydrogen_bonds_accepted": 0, "angle_from_the_leaving_atom": 88}, {"atoms": "Si2–O11", "group": "O(P)", "length_ang": 1.768, "bond_order": 0.52, "charge": -0.97, "hydrogen_bonds_accepted": 0, "angle_from_the_leaving_atom": 83}, {"atoms": "Si2–O13", "group": "OH", "length_ang": 1.676, "bond_order": 0.66, "charge": -0.85, "hydrogen_bonds_accepted": 1, "angle_from_the_leaving_atom": 175}]}, {"point": "the products' complex", "molecules": "SiH₃PO₅F₃⁻ + SiH₄O + H₃O⁺", "free_energy_at_25_C_kJ_per_mol": {"ωB97M-V": 38.4, "PBE0-D3(BJ)": 35.1, "r²SCAN-D4": 30.6, "LC-ωPBE-D3(BJ)": 35.5, "ωB97M-V in C-PCM": 45.1}, "energy_without_thermal_terms_by_ωB97M-V_kJ_per_mol": -37.7, "centre": "Si2", "centre's_charge": 2.02, "centre's_neighbours": [{"atoms": "Si2–O5", "group": "OH(Si), which leaves", "length_ang": 3.654, "bond_order": 0, "charge": -0.86, "hydrogen_bonds_accepted": 1}, {"atoms": "Si2–F1", "group": "F", "length_ang": 1.628, "bond_order": 0.61, "charge": -0.59, "hydrogen_bonds_accepted": 0}, {"atoms": "Si2–F3", "group": "F", "length_ang": 1.715, "bond_order": 0.48, "charge": -0.61, "hydrogen_bonds_accepted": 1}, {"atoms": "Si2–F4", "group": "F", "length_ang": 1.675, "bond_order": 0.54, "charge": -0.64, "hydrogen_bonds_accepted": 0}, {"atoms": "Si2–O11", "group": "O(P)", "length_ang": 1.696, "bond_order": 0.6, "charge": -0.97, "hydrogen_bonds_accepted": 0}, {"atoms": "Si2–O13", "group": "OH", "length_ang": 1.666, "bond_order": 0.69, "charge": -0.87, "hydrogen_bonds_accepted": 1}]}], "barrier": {"at_25_C_kJ_per_mol": {"ωB97M-V": 53.4, "PBE0-D3(BJ)": 57.2, "r²SCAN-D4": 49.2, "LC-ωPBE-D3(BJ)": 54.1, "ωB97M-V in C-PCM": 66.9}, "range_over_the_methods_kJ_per_mol": 17.7, "that_range_as_percent_of_ωB97M-V's_barrier": 33, "by_ωB97M-V_it_runs": "from the separate reactants to saddle 5", "its_parts_by_ωB97M-V_kJ_per_mol": {"energy_in_a_vacuum": -9.5, "the_continuum": -9.6, "zero_point_energy": 10.1, "thermal_enthalpy": -6.0, "minus_T_times_entropy": 68.4}, "the_same_rise_by_the_structures'_B3LYP-D4_kJ_per_mol": 59.6}, "rates": [{"celsius": 25, "barrier_by_ωB97M-V_kJ_per_mol": 53.4, "log10_of_the_rate_per_second_with_1_mol_per_L_of_etchant": {"ωB97M-V": 3.4, "PBE0-D3(BJ)": 2.8, "r²SCAN-D4": 4.2, "LC-ωPBE-D3(BJ)": 3.3, "ωB97M-V in C-PCM": 1.1}, "log10_of_the_dilute_rate_constant_from_the_separate_reactants_by_ωB97M-V_L_per_mol_s": 3.4}, {"celsius": 80, "barrier_by_ωB97M-V_kJ_per_mol": 65.5, "log10_of_the_rate_per_second_with_1_mol_per_L_of_etchant": {"ωB97M-V": 3.2, "PBE0-D3(BJ)": 2.6, "r²SCAN-D4": 3.8, "LC-ωPBE-D3(BJ)": 3.1, "ωB97M-V in C-PCM": 1.2}}, {"celsius": 160, "barrier_by_ωB97M-V_kJ_per_mol": 82.8, "log10_of_the_rate_per_second_with_1_mol_per_L_of_etchant": {"ωB97M-V": 3.0, "PBE0-D3(BJ)": 2.5, "r²SCAN-D4": 3.5, "LC-ωPBE-D3(BJ)": 2.9, "ωB97M-V in C-PCM": 1.3}}], "another_path": {"mechanism": "associative: the centre takes a new group, and the bond breaks afterwards", "points": ["the reactants' complex", "saddle 1", "intermediate 1", {"point": "saddle 6", "what": "Between the two ends of its descents, H17 moves from O12 to O5.", "unstable_mode_per_cm": "349i", "that_mode_mostly_changes": ["O12–H17", "O5–H17"], "free_energy_at_25_C_kJ_per_mol": {"ωB97M-V": 41.6, "PBE0-D3(BJ)": 38.5, "r²SCAN-D4": 32.6, "LC-ωPBE-D3(BJ)": 36.8, "ωB97M-V in C-PCM": 49.4}, "energy_without_thermal_terms_by_ωB97M-V_kJ_per_mol": -24.3, "note": "By ωB97M-V, with the thermal terms, it lies under a neighbouring minimum, and so is no barrier from that side.", "centre": "Si2", "centre's_charge": 2.04, "centre's_neighbours": [{"atoms": "Si2–O5", "group": "OH(Si), which leaves", "length_ang": 1.83, "bond_order": 0.46, "charge": -0.89, "hydrogen_bonds_accepted": 0}, {"atoms": "Si2–F1", "group": "F", "length_ang": 1.659, "bond_order": 0.56, "charge": -0.62, "hydrogen_bonds_accepted": 0, "angle_from_the_leaving_atom": 175}, {"atoms": "Si2–F3", "group": "F", "length_ang": 1.63, "bond_order": 0.6, "charge": -0.58, "hydrogen_bonds_accepted": 0, "angle_from_the_leaving_atom": 86}, {"atoms": "Si2–F4", "group": "F", "length_ang": 1.622, "bond_order": 0.61, "charge": -0.59, "hydrogen_bonds_accepted": 0, "angle_from_the_leaving_atom": 87}, {"atoms": "Si2–O7", "group": "O(P)", "length_ang": 1.661, "bond_order": 0.64, "charge": -0.97, "hydrogen_bonds_accepted": 0, "angle_from_the_leaving_atom": 93}], "other_changing_bonds": [{"atoms": "O5–H17", "length_ang": 1.152, "bond_order": 0.47}, {"atoms": "O12–H17", "length_ang": 1.277, "bond_order": 0.35}]}, {"point": "intermediate 5", "what": "an adduct", "molecules": "Si₂H₆PO₅F₃ + 2 H₂O", "free_energy_at_25_C_kJ_per_mol": {"ωB97M-V": 45.8, "PBE0-D3(BJ)": 45.0, "r²SCAN-D4": 40.2, "LC-ωPBE-D3(BJ)": 43.4, "ωB97M-V in C-PCM": 55.6}, "energy_without_thermal_terms_by_ωB97M-V_kJ_per_mol": -23.2, "centre": "Si2", "centre's_charge": 2.04, "centre's_neighbours": [{"atoms": "Si2–O5", "group": "OH(Si), which leaves", "length_ang": 1.836, "bond_order": 0.44, "charge": -0.87, "hydrogen_bonds_accepted": 0}, {"atoms": "Si2–F1", "group": "F", "length_ang": 1.658, "bond_order": 0.57, "charge": -0.62, "hydrogen_bonds_accepted": 0, "angle_from_the_leaving_atom": 178}, {"atoms": "Si2–F3", "group": "F", "length_ang": 1.624, "bond_order": 0.61, "charge": -0.57, "hydrogen_bonds_accepted": 0, "angle_from_the_leaving_atom": 86}, {"atoms": "Si2–F4", "group": "F", "length_ang": 1.618, "bond_order": 0.62, "charge": -0.59, "hydrogen_bonds_accepted": 0, "angle_from_the_leaving_atom": 88}, {"atoms": "Si2–O7", "group": "O(P)", "length_ang": 1.662, "bond_order": 0.64, "charge": -0.98, "hydrogen_bonds_accepted": 0, "angle_from_the_leaving_atom": 87}]}, {"point": "saddle 7", "what": "Between the two ends of its descents, Si2–O5 breaks.", "unstable_mode_per_cm": "91i", "that_mode_mostly_changes": ["Si2–O5"], "free_energy_at_25_C_kJ_per_mol": {"ωB97M-V": 55.8, "PBE0-D3(BJ)": 56.5, "r²SCAN-D4": 52.5, "LC-ωPBE-D3(BJ)": 60.2, "ωB97M-V in C-PCM": 62.3}, "energy_without_thermal_terms_by_ωB97M-V_kJ_per_mol": -15.1, "centre": "Si2", "centre's_charge": 2.1, "centre's_neighbours": [{"atoms": "Si2–O5", "group": "OH(Si), which leaves", "length_ang": 2.376, "bond_order": 0.18, "charge": -0.88, "hydrogen_bonds_accepted": 0}, {"atoms": "Si2–F1", "group": "F", "length_ang": 1.61, "bond_order": 0.63, "charge": -0.59, "hydrogen_bonds_accepted": 0, "angle_from_the_leaving_atom": 176}, {"atoms": "Si2–F3", "group": "F", "length_ang": 1.587, "bond_order": 0.66, "charge": -0.56, "hydrogen_bonds_accepted": 0, "angle_from_the_leaving_atom": 78}, {"atoms": "Si2–F4", "group": "F", "length_ang": 1.588, "bond_order": 0.66, "charge": -0.56, "hydrogen_bonds_accepted": 0, "angle_from_the_leaving_atom": 79}, {"atoms": "Si2–O7", "group": "O(P)", "length_ang": 1.612, "bond_order": 0.71, "charge": -0.98, "hydrogen_bonds_accepted": 0, "angle_from_the_leaving_atom": 80}]}, "the products' complex"], "barrier_at_25_C_kJ_per_mol": {"ωB97M-V": 55.8, "PBE0-D3(BJ)": 56.5, "r²SCAN-D4": 52.5, "LC-ωPBE-D3(BJ)": 60.2, "ωB97M-V in C-PCM": 62.3}}, "net_reaction": {"about": "That bond's reaction with the neutral reagent, between separate molecules in the continuum with no explicit water, each at 1 mol/L but for water, which is pure. Against eight measured equilibria, ωB97M-V's net reactions are 28 kJ/mol (109%) too favourable for the four in which HF replaces a borate's OH, and 6 (47%) off on average for the rest.", "smiles": "F[Si](F)(F)O[SiH3] + O=P(O)(O)O >> O=P(O)(O)O[Si](F)(F)F + O[SiH3]", "free_energy_at_25_C_kJ_per_mol": {"ωB97M-V": 25.9, "PBE0-D3(BJ)": 25.7, "r²SCAN-D4": 24.9, "LC-ωPBE-D3(BJ)": 26.6, "CCSD(T)": 26.6, "ωB97M-V in C-PCM": 27.4}, "energy_without_thermal_terms_by_ωB97M-V_kJ_per_mol": 24.5}, "other_saddles_or_held_points": {"about": "These are the structures' own B3LYP-D4 energies, with no thermal terms, above the reactants' complex. None is on the paths above.", "list": [{"between": ["the products' complex", "intermediate 3"], "is_a_saddle": true, "energy_kJ_per_mol": 23.6, "changing_bonds_ang": ["Si–O 2.46", "O–H 1.04", "O–H 1.51"]}, {"between": ["the products' complex", "intermediate 1"], "is_a_saddle": true, "energy_kJ_per_mol": 30.2, "changing_bonds_ang": ["Si–O 2.21", "O–H 1.02", "O–H 1.54"]}]}, "starts_in_the_search": 9790, "series": ["Si–OSiH₃, with OH or F on the centre, in which what changes is the number of F groups on the centre", "Si–OSiH₃, with F or OSiH₃ on the centre, in which what changes is the number of OSiH₃ groups on the centre", "SiF₃ bound to another Si through O, in which what changes is the group that leaves", "Si–OSiH₃, with F or CH₃ on the centre, in which what changes is the number of CH₃ groups on the centre", "SiF₃ bound to SiH₃ through a bridge, in which what changes is the bridge", "SiF₃–OSiH₃ with each etchant"], "structures_ang": {"the separate cluster": ["F -0.840 -1.371 2.127", "Si -1.008 -0.107 1.184", "F -0.867 1.173 2.108", "F -2.503 -0.129 0.655", "O 0.038 -0.112 0.014", "Si 1.081 0.096 -1.262", "H 1.416 1.532 -1.351", "H 0.395 -0.367 -2.486", "H 2.287 -0.714 -0.989"], "the reactants' complex": ["F 0.112 -1.467 2.399", "Si 1.134 -0.256 2.349", "F 2.127 -0.485 3.568", "F 2.024 -0.423 1.049", "O 0.457 1.160 2.488", "Si -0.674 2.328 2.121", "O -2.117 -0.574 -1.887", "P -1.576 -1.046 -0.462", "O -0.665 -2.298 -0.711", "O -0.674 0.169 -0.049", "O -2.623 -1.329 0.537", "O 1.152 0.922 -1.762", "O 1.384 -1.816 -2.209", "H -0.568 3.335 3.199", "H -0.339 2.937 0.820", "H -2.022 1.725 2.116", "H -2.674 -1.226 -2.348", "H 0.134 -2.151 -1.331", "H 0.016 0.484 -0.716", "H 1.899 1.398 -1.364", "H 0.834 1.490 -2.482", "H 1.248 -2.045 -3.142", "H 1.413 -0.833 -2.181"], "saddle 1": ["F -0.758 -1.703 4.369", "Si -0.872 -0.967 2.929", "F -1.055 0.529 3.451", "F 0.605 -1.291 2.399", "O -2.119 -1.740 2.290", "Si -3.077 -1.844 0.931", "O 1.156 1.326 0.304", "P 0.037 0.333 -0.161", "O -0.641 0.836 -1.461", "O 0.750 -1.011 -0.616", "O -0.958 0.151 0.929", "O 0.938 1.528 -3.328", "O 2.989 1.888 -1.494", "H -2.269 -2.220 -0.247", "H -3.798 -0.574 0.704", "H -4.049 -2.921 1.229", "H 1.888 1.535 -0.358", "H 1.772 1.663 -2.822", "H 1.234 -1.478 0.089", "H 1.126 0.809 -3.953", "H -0.021 1.092 -2.252", "H 3.747 1.280 -1.509", "H 3.372 2.778 -1.423"], "intermediate 1": ["F -2.744 -1.633 1.931", "Si -1.184 -1.650 1.472", "F -0.062 -1.922 2.620", "F -1.279 -3.303 1.154", "O -0.728 -1.276 -0.061", "Si -0.421 -2.136 -1.442", "O -1.145 0.109 1.921", "P -0.266 1.278 1.521", "O 1.223 0.918 1.403", "O -0.444 2.283 2.714", "O -0.781 1.999 0.249", "O 0.292 1.667 -2.073", "O 2.212 0.221 -0.761", "H -1.592 -2.965 -1.813", "H 0.768 -3.002 -1.264", "H -0.165 -1.150 -2.515", "H -0.354 1.836 -0.663", "H 1.658 0.610 0.478", "H 0.005 3.142 2.614", "H 0.507 2.513 -2.499", "H -0.262 1.183 -2.709", "H 1.651 0.713 -1.408", "H 3.112 0.566 -0.870"], "saddle 2": ["F -0.464 0.855 2.261", "Si 0.627 1.229 1.108", "F 0.716 2.847 1.032", "F 1.855 1.068 2.242", "O 1.612 0.550 -0.074", "Si 3.231 0.135 -0.001", "O -2.429 -0.220 -1.321", "P -1.160 0.646 -1.398", "O -1.467 1.774 -2.436", "O 0.033 -0.136 -2.018", "O -0.758 1.192 -0.045", "O 0.189 -1.701 1.144", "O -2.634 -1.786 0.669", "H 3.456 -0.970 0.955", "H 3.565 -0.316 -1.371", "H 4.055 1.311 0.355", "H -2.535 -0.862 -0.517", "H -0.779 -1.770 1.029", "H 0.835 -0.005 -1.425", "H 0.550 -2.020 0.304", "H -2.295 2.275 -2.313", "H -2.999 -2.658 0.444", "H -3.204 -1.438 1.376"], "intermediate 2": ["F 0.197 -2.816 -1.119", "Si 0.661 -1.550 -0.127", "F 0.628 -2.483 1.254", "F 2.285 -1.846 -0.440", "O 1.039 -0.076 0.719", "Si 2.485 0.707 0.888", "O -1.125 0.487 1.930", "P -1.978 -0.171 0.805", "O -3.261 -0.789 1.439", "O -2.597 0.894 -0.136", "O -1.133 -1.176 0.056", "O -0.680 1.870 -1.606", "O 0.612 -0.483 -1.727", "H 2.192 1.948 1.646", "H 3.463 -0.103 1.652", "H 3.062 1.067 -0.429", "H -0.147 0.392 1.652", "H 0.158 0.405 -1.696", "H -1.919 1.347 -0.741", "H -3.124 -1.482 2.112", "H -0.918 2.243 -2.472", "H 0.273 -0.953 -2.507", "H -0.175 2.565 -1.150"], "saddle 3": ["F 0.114 -2.327 -1.505", "Si 0.621 -1.351 -0.251", "F 0.507 -2.571 0.875", "F 2.237 -1.636 -0.596", "O 1.146 -0.166 1.004", "Si 2.711 0.247 1.435", "O -0.873 0.784 1.872", "P -1.846 0.118 0.905", "O -2.995 -0.621 1.676", "O -2.665 1.111 0.036", "O -1.069 -0.834 -0.006", "O -1.427 1.473 -2.232", "O 0.755 0.092 -1.508", "H 2.554 1.252 2.511", "H 3.438 -0.933 1.950", "H 3.429 0.845 0.289", "H 0.208 0.391 1.547", "H -0.070 0.563 -1.818", "H -2.240 1.329 -0.857", "H -2.710 -1.173 2.428", "H -1.915 1.115 -2.994", "H 1.297 -0.098 -2.291", "H -1.207 2.390 -2.470"], "intermediate 3": ["F -0.590 1.027 2.414", "Si 0.436 0.797 1.131", "F 0.839 2.402 1.004", "F 1.743 0.427 2.111", "O 1.593 0.400 -0.294", "Si 3.236 -0.028 -0.204", "O -2.340 -0.275 -1.648", "P -1.179 0.768 -1.516", "O -1.782 2.112 -2.081", "O 0.058 0.450 -2.293", "O -0.885 0.923 -0.010", "O 0.061 -1.057 1.168", "O -2.343 -1.888 0.444", "H 3.375 -1.298 0.534", "H 3.637 -0.193 -1.617", "H 3.985 1.068 0.437", "H -2.392 -0.943 -0.897", "H -0.865 -1.381 0.956", "H 1.126 0.393 -1.213", "H 0.390 -1.544 1.941", "H -2.646 2.374 -1.715", "H -2.397 -2.843 0.275", "H -3.059 -1.691 1.072"], "saddle 4": ["F 2.308 -0.395 -1.427", "Si 0.681 -0.042 -1.322", "F 0.426 -0.495 -2.912", "F 0.883 1.583 -1.728", "O 0.456 -1.875 -0.799", "Si -0.966 -2.637 -0.216", "O 2.180 1.041 2.420", "P 1.121 1.491 1.335", "O -0.113 2.056 1.955", "O 1.985 2.547 0.535", "O 0.834 0.302 0.407", "O -2.218 1.220 0.685", "O -1.080 0.070 -1.107", "H -0.504 -3.995 0.138", "H -1.963 -2.677 -1.300", "H -1.445 -1.906 0.969", "H 1.798 0.657 3.228", "H -1.593 0.089 -1.930", "H 1.766 2.547 -0.423", "H -1.467 1.585 1.261", "H -1.678 0.652 -0.196", "H 1.285 -2.386 -0.800", "H -2.697 0.569 1.226"], "intermediate 4": ["F 1.150 -1.186 -1.425", "Si -0.015 0.004 -1.240", "F -0.478 -0.139 -2.840", "F -1.396 0.947 -0.926", "O -1.175 -1.495 -0.814", "Si -0.691 -3.084 -0.399", "O 0.469 2.028 2.090", "P -0.102 0.686 1.782", "O 0.254 -0.284 2.976", "O -1.688 0.665 1.744", "O 0.421 0.070 0.479", "O 1.761 2.984 0.085", "O 1.039 1.351 -1.570", "H -1.942 -3.735 0.041", "H 0.287 -2.989 0.697", "H -0.136 -3.746 -1.593", "H 1.296 2.672 0.941", "H 0.984 1.710 -2.469", "H -2.029 0.873 0.848", "H -0.059 -1.201 2.879", "H 1.458 2.246 -0.701", "H -2.126 -1.286 -0.814", "H 2.720 2.909 0.230"], "saddle 5": ["F -1.973 1.133 0.145", "Si -1.297 -0.067 -0.739", "F -0.701 -1.603 -0.569", "F -2.811 -0.721 -0.991", "O -1.482 -0.947 2.024", "Si -1.190 0.207 3.185", "O 2.513 0.035 -1.277", "P 1.719 0.085 -0.012", "O 1.714 -1.286 0.780", "O 2.440 1.076 0.975", "O 0.270 0.550 -0.200", "O 1.274 0.658 -3.358", "O -1.046 0.440 -2.316", "H -1.034 -0.432 4.516", "H 0.039 0.982 2.887", "H -2.367 1.100 3.181", "H 1.869 0.389 -2.532", "H 1.017 -1.901 0.480", "H 2.010 1.196 1.842", "H -0.898 -1.720 1.992", "H 0.302 0.587 -3.017", "H -1.764 0.252 -2.941", "H 1.396 -0.012 -4.056"], "the products' complex": ["F 0.814 -2.360 2.480", "Si 0.433 -1.808 0.996", "F 0.799 -0.221 1.532", "F 0.070 -3.364 0.492", "O 1.552 0.821 -1.282", "Si 2.073 2.083 -0.314", "O -1.553 0.958 1.655", "P -2.126 -0.129 0.669", "O -2.378 0.366 -0.709", "O -3.510 -0.562 1.274", "O -1.179 -1.357 0.726", "O -0.667 0.796 -2.492", "O 1.566 -1.594 -0.207", "H 3.207 1.623 0.519", "H 0.972 2.580 0.542", "H 2.502 3.159 -1.235", "H -0.583 0.855 1.800", "H 1.673 -2.337 -0.821", "H -3.495 -0.881 2.195", "H -1.382 0.597 -1.758", "H -0.673 0.062 -3.132", "H 1.620 -0.102 -0.901", "H 0.264 0.815 -2.029"], "saddle 6": ["F 2.679 -1.164 2.326", "Si 1.227 -0.638 1.721", "F 1.292 0.685 2.672", "F 0.510 -2.037 2.121", "O -0.426 -0.040 1.215", "Si -1.175 1.430 1.607", "O 1.836 -0.519 0.181", "P 1.460 -0.357 -1.334", "O 0.532 -1.419 -1.801", "O 2.856 -0.325 -2.070", "O 0.956 1.097 -1.550", "O -1.644 -1.509 -0.280", "O -1.512 1.322 -2.191", "H -1.422 1.489 3.062", "H -0.324 2.550 1.161", "H -2.451 1.405 0.864", "H -1.045 -0.761 0.564", "H -0.935 -1.641 -0.970", "H 3.405 -1.122 -1.962", "H -1.836 -2.380 0.104", "H -2.025 0.600 -1.792", "H -0.037 1.197 -1.795", "H -1.920 2.137 -1.854"], "intermediate 5": ["F 2.484 -0.525 1.623", "Si 1.013 0.198 1.372", "F 1.380 1.396 2.406", "F 0.207 -1.102 1.897", "O -0.599 1.047 1.149", "Si -1.247 2.384 1.973", "O 1.228 0.362 -0.267", "P 1.997 -0.325 -1.456", "O 1.253 0.239 -2.737", "O 1.700 -1.860 -1.344", "O 3.437 -0.039 -1.539", "O -1.930 0.050 -0.664", "O -0.840 -2.433 -1.019", "H -1.282 2.082 3.417", "H -0.424 3.577 1.690", "H -2.608 2.533 1.419", "H -1.196 0.621 0.339", "H 0.283 0.150 -2.735", "H 0.731 -2.125 -1.239", "H -1.801 0.550 -1.487", "H -1.583 -0.862 -0.843", "H -1.222 -2.959 -1.741", "H -0.983 -2.959 -0.214"], "saddle 7": ["F 2.703 -0.818 1.940", "Si 1.416 0.026 1.469", "F 1.541 1.279 2.436", "F 0.270 -1.011 1.831", "O -0.520 1.290 0.922", "Si -1.391 2.300 1.921", "O 1.713 0.306 -0.091", "P 1.971 -0.323 -1.534", "O 0.915 0.385 -2.445", "O 1.613 -1.841 -1.395", "O 3.351 -0.114 -1.996", "O -1.435 0.193 -1.325", "O -0.886 -2.438 -0.863", "H -1.551 1.656 3.246", "H -0.658 3.576 2.080", "H -2.717 2.543 1.305", "H -0.947 0.932 0.097", "H -0.037 0.369 -2.100", "H 0.652 -2.091 -1.202", "H -2.267 0.438 -1.758", "H -1.459 -0.783 -1.172", "H -1.268 -3.138 -1.419", "H -1.008 -2.737 0.053"]}, "run_times": ["search by a learned potential (OrbMol-v2) plus a model of solvation, 3 runs (11 to 23 atoms): 78 to 1,240 s each on 16 vCPUs (AMD EPYC, Intel Xeon).", "convergence of saddles, with the descents to their ends, by B3LYP-D4 in C-PCM water, in PySCF, 8 runs (23 atoms): 481 to 941 s each on 8 vCPUs (AMD EPYC, Intel Xeon).", "relaxation of the lowest candidates by B3LYP-D4 in C-PCM water, in PySCF, 10 runs (23 atoms): 36 to 551 s each on 8 vCPUs (AMD EPYC, Intel Xeon).", "vibrations by B3LYP-D4 in C-PCM water, in PySCF, 16 runs (11 to 23 atoms): 85 to 875 s each on 16 vCPUs (AMD EPYC, Intel Xeon).", "def2-TZVPD single points in PySCF, in four functionals in SMD water, and in ωB97M-V also in C-PCM and a vacuum, 22 runs (6 to 23 atoms): 39 to 1,243 s each on 4 vCPUs (AMD EPYC, Intel Xeon).", "search by a learned potential (OrbMol-v2) plus a model of solvation, 3 runs (6 to 9 atoms): 18 to 175 s each on 4 vCPUs (AMD EPYC).", "relaxation of the lowest candidates by B3LYP-D4 in C-PCM water, in PySCF, 5 runs (6 to 14 atoms): 17 to 437 s each on 4 vCPUs (AMD EPYC).", "vibrations by B3LYP-D4 in C-PCM water, in PySCF, 3 runs (6 to 9 atoms): 21 to 130 s each on 4 vCPUs (AMD EPYC)."]}